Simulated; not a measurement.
{"material": "amorphous Tb₀.₆Si₀.₄O₁.₇ on GaN", "family": "amorphous insulators on GaN and silicon carbide", "design": {"channel": "GaN", "host": "Tb", "guest": "Si", "share": 0.4, "nitrogen": 0}, "what": "one periodic stack of amorphous Tb₀.₆Si₀.₄O₁.₇ and GaN(0001), with two interfaces", "formula": "Ga120Tb24H18N120O77Si16", "method": "Quenched from the melt with the learned potential PET-MAD, and partly relaxed in r²SCAN (our DFT code) with the channel's inner planes held. The barriers use this stack's line-up, HSE06 edges for the channel, and dielectric-dependent PBE0 edges for the vibrating glass. The channel is two mirrored halves, whose backs are capped with hydrogen and face each other across a gap.", "check_against_measurements": {"summary": "Barriers for holes were compared with 18 photoemission values from three groups, mostly of simple oxides on GaN. A change of insulator within one group's values was 0.63 eV off, against 1.03 eV for predicting no change, but among the metal oxides alone it was hardly better than predicting no change. Barriers for electrons failed the same check (1.6 eV off, no better than no change), and oxynitrides, the interface's own dipole and the other properties are unchecked.", "properties": {"barrier for holes": {"bar": "missed, with an error in a change of 0.63 eV, where 0.5 was allowed and predicting no change gives 1.03", "least_change_taken_as_resolved": "0.65 eV"}}, "failed": {"barrier for electrons": "an error in a change of 1.63 eV, against a bar of 0.50 and 1.60 for predicting no change"}}, "known_limit": "Against 12 measured cases on GaN and SiC, ten of this method's conduction edges were within about 0.8 eV, as often high as low. MgO's was about 3 eV too low, and that of an oxide of Al and Ti 1.5 eV too high. So a change in the barrier for electrons between insulators was no better than predicting none. Where our DFT code holds a lanthanide's 4f shell in the core, it uses pslibrary's PAW files with an added f projector. That projector was set by agreement with VASP, so a repeat in VASP isn't wholly independent.", "caveats": ["The learned potential treated Tb as Y. DFT has Tb with its 4f shell in the core, so the edges leave out any 4f levels.", "By our own rule, a cell is partly crystallised if its cations' strongest Bragg peak is over half a perfect crystal's. Glassy ones have 0.15 to 0.4 of it, and some lie between.", "The hybrid's gaps of these glasses can miss those of real films by about 2 eV either way. Silica's is 9.9 eV against a measured 8.9 (Afanas'ev and Stesmans, 2000), and MgO's barriers on GaN are 2.3 eV for holes and 0.1 for electrons, against a measured 1.2 and 2.8 (Supardan and colleagues, 2019)."], "quench_ps": 13.8, "partly_crystallised": false, "strongest_bragg_peak_of_the_cations": 0.234, "barriers_ev": {"electrons": 2.523, "holes": 0.936}, "r2scan_gap_at_one_k_point_ev": 2.123, "largest_force_left_ev_angstrom": 0.116, "structure_from_learned_potential": {"lattice_angstrom": [[9.567, 5.524, 0.0], [-9.567, 5.524, 0.0], [0.0, 0.0, 45.767]], "sites_fractional": [["Ga", 0.9974, 0.4966, 0.6147], ["Ga", 0.1661, 0.8303, 0.6149], ["Ga", 0.9969, 0.9991, 0.6153], ["Ga", 0.1569, 0.3276, 0.6135], ["Ga", 0.3328, 0.669, 0.608], ["Ga", 0.3316, 0.166, 0.6144], ["Ga", 0.4991, 0.5008, 0.6047], ["Ga", 0.6647, 0.8381, 0.612], ["Ga", 0.4991, 0.0038, 0.6106], ["Ga", 0.666, 0.3355, 0.6123], ["Ga", 0.8334, 0.673, 0.6159], ["Ga", 0.8281, 0.1671, 0.6146], ["N", 0.1617, 0.6636, 0.5987], ["N", 0.3297, 0.9995, 0.5992], ["N", 0.1641, 0.1641, 0.5998], ["N", 0.3291, 0.4967, 0.5986], ["N", 0.5015, 0.8376, 0.5967], ["N", 0.4964, 0.3325, 0.5983], ["N", 0.6659, 0.6702, 0.5994], ["N", 0.8329, 0.001, 0.5997], ["N", 0.6646, 0.1696, 0.5981], ["N", 0.8338, 0.5057, 0.6003], ["N", 0.9999, 0.8337, 0.6002], ["N", 0.9951, 0.3325, 0.5988], ["Ga", 0.164, 0.6663, 0.5562], ["Ga", 0.332, 0.9994, 0.5565], ["Ga", 0.166, 0.1656, 0.5571], ["Ga", 0.3306, 0.4985, 0.555], ["Ga", 0.5012, 0.8348, 0.555], ["Ga", 0.4993, 0.3306, 0.5553], ["Ga", 0.6694, 0.6693, 0.5556], ["Ga", 0.8346, 0.0014, 0.5569], ["Ga", 0.6673, 0.1671, 0.556], ["Ga", 0.8343, 0.5015, 0.5572], ["Ga", 0.0004, 0.8338, 0.5574], ["Ga", 0.9989, 0.3334, 0.5566], ["N", 0.0, 0.5, 0.5423], ["N", 0.1667, 0.8333, 0.5423], ["N", 0.0, 0.0, 0.5423], ["N", 0.1667, 0.3333, 0.5423], ["N", 0.3333, 0.6667, 0.5423], ["N", 0.3333, 0.1667, 0.5423], ["N", 0.5, 0.5, 0.5423], ["N", 0.6667, 0.8333, 0.5423], ["N", 0.5, 0.0, 0.5423], ["N", 0.6667, 0.3333, 0.5423], ["N", 0.8333, 0.6667, 0.5423], ["N", 0.8333, 0.1667, 0.5423], ["Ga", 0.0, 0.5, 0.4996], ["Ga", 0.1667, 0.8333, 0.4996], ["Ga", 0.0, 0.0, 0.4996], ["Ga", 0.1667, 0.3333, 0.4996], ["Ga", 0.3333, 0.6667, 0.4996], ["Ga", 0.3333, 0.1667, 0.4996], ["Ga", 0.5, 0.5, 0.4996], ["Ga", 0.6667, 0.8333, 0.4996], ["Ga", 0.5, 0.0, 0.4996], ["Ga", 0.6667, 0.3333, 0.4996], ["Ga", 0.8333, 0.6667, 0.4996], ["Ga", 0.8333, 0.1667, 0.4996], ["N", 0.1667, 0.6667, 0.4856], ["N", 0.3333, 1.0, 0.4856], ["N", 0.1667, 0.1667, 0.4856], ["N", 0.3333, 0.5, 0.4856], ["N", 0.5, 0.8333, 0.4856], ["N", 0.5, 0.3333, 0.4856], ["N", 0.6667, 0.6667, 0.4856], ["N", 0.8333, 1.0, 0.4856], ["N", 0.6667, 0.1667, 0.4856], ["N", 0.8333, 0.5, 0.4856], ["N", 0.0, 0.8333, 0.4856], ["N", 1.0, 0.3333, 0.4856], ["Ga", 0.1667, 0.6667, 0.4428], ["Ga", 0.3333, 1.0, 0.4428], ["Ga", 0.1667, 0.1667, 0.4428], ["Ga", 0.3333, 0.5, 0.4428], ["Ga", 0.5, 0.8333, 0.4428], ["Ga", 0.5, 0.3333, 0.4428], ["Ga", 0.6667, 0.6667, 0.4428], ["Ga", 0.8333, 1.0, 0.4428], ["Ga", 0.6667, 0.1667, 0.4428], ["Ga", 0.8333, 0.5, 0.4428], ["Ga", 0.0, 0.8333, 0.4428], ["Ga", 1.0, 0.3333, 0.4428], ["N", 0.0, 0.5, 0.4288], ["N", 0.1667, 0.8333, 0.4288], ["N", 0.0, 0.0, 0.4288], ["N", 0.1667, 0.3333, 0.4288], ["N", 0.3333, 0.6667, 0.4288], ["N", 0.3333, 0.1667, 0.4288], ["N", 0.5, 0.5, 0.4288], ["N", 0.6667, 0.8333, 0.4288], ["N", 0.5, 0.0, 0.4288], ["N", 0.6667, 0.3333, 0.4288], ["N", 0.8333, 0.6667, 0.4288], ["N", 0.8333, 0.1667, 0.4288], ["Ga", 0.0, 0.5, 0.3861], ["Ga", 0.1667, 0.8333, 0.3861], ["Ga", 0.0, 0.0, 0.3861], ["Ga", 0.1667, 0.3333, 0.3861], ["Ga", 0.3333, 0.6667, 0.3861], ["Ga", 0.3333, 0.1667, 0.3861], ["Ga", 0.5, 0.5, 0.3861], ["Ga", 0.6667, 0.8333, 0.3861], ["Ga", 0.5, 0.0, 0.3861], ["Ga", 0.6667, 0.3333, 0.3861], ["Ga", 0.8333, 0.6667, 0.3861], ["Ga", 0.8333, 0.1667, 0.3861], ["N", 0.1667, 0.6667, 0.3721], ["N", 0.3333, 1.0, 0.3721], ["N", 0.1667, 0.1667, 0.3721], ["N", 0.3333, 0.5, 0.3721], ["N", 0.5, 0.8333, 0.3721], ["N", 0.5, 0.3333, 0.3721], ["N", 0.6667, 0.6667, 0.3721], ["N", 0.8333, 1.0, 0.3721], ["N", 0.6667, 0.1667, 0.3721], ["N", 0.8333, 0.5, 0.3721], ["N", 0.0, 0.8333, 0.3721], ["N", 1.0, 0.3333, 0.3721], ["H", 0.3333, 1.0, 0.3498], ["H", 0.1667, 0.1667, 0.3498], ["H", 0.3333, 0.5, 0.3498], ["H", 0.5, 0.8333, 0.3498], ["H", 0.6667, 0.6667, 0.3498], ["H", 0.6667, 0.1667, 0.3498], ["H", 0.8333, 0.5, 0.3498], ["H", 0.0, 0.8333, 0.3498], ["H", 1.0, 0.3333, 0.3498], ["Ga", 0.0058, 0.4985, 0.9992], ["Ga", 0.1661, 0.8333, 0.0022], ["Ga", 0.0104, 0.0072, 0.0018], ["Ga", 0.1705, 0.3325, 0.9973], ["Ga", 0.3351, 0.6688, 0.0015], ["Ga", 0.3381, 0.1668, 0.0026], ["Ga", 0.4993, 0.5005, 0.9992], ["Ga", 0.6668, 0.8339, 0.0015], ["Ga", 0.4996, 0.9981, 0.0005], ["Ga", 0.667, 0.3355, 0.9993], ["Ga", 0.833, 0.665, 0.0005], ["Ga", 0.8336, 0.1651, 0.9984], ["N", 0.1679, 0.6649, 0.0148], ["N", 0.3363, 0.9999, 0.0152], ["N", 0.173, 0.1718, 0.0153], ["N", 0.3328, 0.4992, 0.013], ["N", 0.5019, 0.8347, 0.0155], ["N", 0.5031, 0.337, 0.0145], ["N", 0.6656, 0.666, 0.0142], ["N", 0.8369, 0.0004, 0.0134], ["N", 0.6671, 0.1684, 0.0127], ["N", 0.8378, 0.4995, 0.0129], ["N", 0.9953, 0.8335, 0.0148], ["N", 0.0027, 0.3288, 0.0129], ["Ga", 0.1666, 0.6659, 0.057], ["Ga", 0.334, 0.9999, 0.0574], ["Ga", 0.1675, 0.1681, 0.0573], ["Ga", 0.333, 0.4991, 0.0562], ["Ga", 0.5001, 0.8336, 0.0575], ["Ga", 0.5009, 0.3344, 0.0569], ["Ga", 0.6663, 0.6664, 0.0568], ["Ga", 0.8339, 0.0004, 0.0565], ["Ga", 0.667, 0.1671, 0.0561], ["Ga", 0.8344, 0.4998, 0.0563], ["Ga", 0.9988, 0.8332, 0.0572], ["Ga", 0.0008, 0.3324, 0.0558], ["N", 0.0, 0.5, 0.0707], ["N", 0.1667, 0.8333, 0.0707], ["N", 0.0, 0.0, 0.0707], ["N", 0.1667, 0.3333, 0.0707], ["N", 0.3333, 0.6667, 0.0707], ["N", 0.3333, 0.1667, 0.0707], ["N", 0.5, 0.5, 0.0707], ["N", 0.6667, 0.8333, 0.0707], ["N", 0.5, 0.0, 0.0707], ["N", 0.6667, 0.3333, 0.0707], ["N", 0.8333, 0.6667, 0.0707], ["N", 0.8333, 0.1667, 0.0707], ["Ga", 0.0, 0.5, 0.1135], ["Ga", 0.1667, 0.8333, 0.1135], ["Ga", 0.0, 0.0, 0.1135], ["Ga", 0.1667, 0.3333, 0.1135], ["Ga", 0.3333, 0.6667, 0.1135], ["Ga", 0.3333, 0.1667, 0.1135], ["Ga", 0.5, 0.5, 0.1135], ["Ga", 0.6667, 0.8333, 0.1135], ["Ga", 0.5, 0.0, 0.1135], ["Ga", 0.6667, 0.3333, 0.1135], ["Ga", 0.8333, 0.6667, 0.1135], ["Ga", 0.8333, 0.1667, 0.1135], ["N", 0.1667, 0.6667, 0.1275], ["N", 0.3333, 1.0, 0.1275], ["N", 0.1667, 0.1667, 0.1275], ["N", 0.3333, 0.5, 0.1275], ["N", 0.5, 0.8333, 0.1275], ["N", 0.5, 0.3333, 0.1275], ["N", 0.6667, 0.6667, 0.1275], ["N", 0.8333, 1.0, 0.1275], ["N", 0.6667, 0.1667, 0.1275], ["N", 0.8333, 0.5, 0.1275], ["N", 0.0, 0.8333, 0.1275], ["N", 1.0, 0.3333, 0.1275], ["Ga", 0.1667, 0.6667, 0.1702], ["Ga", 0.3333, 1.0, 0.1702], ["Ga", 0.1667, 0.1667, 0.1702], ["Ga", 0.3333, 0.5, 0.1702], ["Ga", 0.5, 0.8333, 0.1702], ["Ga", 0.5, 0.3333, 0.1702], ["Ga", 0.6667, 0.6667, 0.1702], ["Ga", 0.8333, 1.0, 0.1702], ["Ga", 0.6667, 0.1667, 0.1702], ["Ga", 0.8333, 0.5, 0.1702], ["Ga", 0.0, 0.8333, 0.1702], ["Ga", 1.0, 0.3333, 0.1702], ["N", 0.0, 0.5, 0.1842], ["N", 0.1667, 0.8333, 0.1842], ["N", 0.0, 0.0, 0.1842], ["N", 0.1667, 0.3333, 0.1842], ["N", 0.3333, 0.6667, 0.1842], ["N", 0.3333, 0.1667, 0.1842], ["N", 0.5, 0.5, 0.1842], ["N", 0.6667, 0.8333, 0.1842], ["N", 0.5, 0.0, 0.1842], ["N", 0.6667, 0.3333, 0.1842], ["N", 0.8333, 0.6667, 0.1842], ["N", 0.8333, 0.1667, 0.1842], ["Ga", 0.0, 0.5, 0.227], ["Ga", 0.1667, 0.8333, 0.227], ["Ga", 0.0, 0.0, 0.227], ["Ga", 0.1667, 0.3333, 0.227], ["Ga", 0.3333, 0.6667, 0.227], ["Ga", 0.3333, 0.1667, 0.227], ["Ga", 0.5, 0.5, 0.227], ["Ga", 0.6667, 0.8333, 0.227], ["Ga", 0.5, 0.0, 0.227], ["Ga", 0.6667, 0.3333, 0.227], ["Ga", 0.8333, 0.6667, 0.227], ["Ga", 0.8333, 0.1667, 0.227], ["N", 0.1667, 0.6667, 0.241], ["N", 0.3333, 1.0, 0.241], ["N", 0.1667, 0.1667, 0.241], ["N", 0.3333, 0.5, 0.241], ["N", 0.5, 0.8333, 0.241], ["N", 0.5, 0.3333, 0.241], ["N", 0.6667, 0.6667, 0.241], ["N", 0.8333, 1.0, 0.241], ["N", 0.6667, 0.1667, 0.241], ["N", 0.8333, 0.5, 0.241], ["N", 0.0, 0.8333, 0.241], ["N", 1.0, 0.3333, 0.241], ["H", 0.3333, 1.0, 0.2633], ["H", 0.1667, 0.1667, 0.2633], ["H", 0.3333, 0.5, 0.2633], ["H", 0.5, 0.8333, 0.2633], ["H", 0.6667, 0.6667, 0.2633], ["H", 0.6667, 0.1667, 0.2633], ["H", 0.8333, 0.5, 0.2633], ["H", 0.0, 0.8333, 0.2633], ["H", 1.0, 0.3333, 0.2633], ["O", 0.1628, 0.0498, 0.7759], ["Tb", 0.3216, 0.3601, 0.6814], ["Tb", 0.3666, 0.3843, 0.7908], ["Tb", 0.1987, 0.6163, 0.8619], ["Tb", 0.839, 0.4068, 0.748], ["O", 0.4311, 0.0576, 0.7227], ["O", 0.1785, 0.1711, 0.7023], ["O", 0.4866, 0.7944, 0.9141], ["O", 0.6326, 0.1479, 0.8306], ["O", 0.617, 0.6645, 0.8436], ["O", 0.768, 0.3097, 0.7054], ["Tb", 0.063, 0.1033, 0.7414], ["O", 0.879, 0.9656, 0.7702], ["O", 0.4297, 0.3983, 0.8396], ["Tb", 0.9927, 0.0105, 0.8144], ["Si", 0.7186, 0.626, 0.8244], ["Si", 0.4502, 0.5515, 0.8458], ["O", 0.4147, 0.2095, 0.7995], ["O", 0.9983, 0.8625, 0.7176], ["Tb", 0.4165, 0.785, 0.7992], ["O", 0.0214, 0.4035, 0.7321], ["O", 0.6523, 0.8417, 0.9606], ["O", 0.4432, 0.8143, 0.6951], ["O", 0.3319, 0.1623, 0.9623], ["O", 0.6405, 0.5431, 0.7945], ["Si", 0.4912, 0.8395, 0.6619], ["O", 0.6547, 0.3439, 0.6514], ["O", 0.1379, 0.8289, 0.9646], ["O", 0.5158, 0.5067, 0.9578], ["O", 0.1995, 0.9991, 0.8278], ["O", 0.0445, 0.484, 0.961], ["Tb", 0.7855, 0.7235, 0.764], ["O", 0.1887, 0.3249, 0.7566], ["Tb", 0.7152, 0.9938, 0.7482], ["O", 0.2311, 0.1543, 0.9129], ["O", 0.9584, 0.6726, 0.7599], ["O", 0.4946, 0.3228, 0.7056], ["O", 0.02, 0.8428, 0.9122], ["O", 0.3603, 0.6997, 0.6472], ["O", 0.7071, 0.9585, 0.862], ["Si", 0.6556, 0.4997, 0.9457], ["O", 0.6473, 0.3567, 0.9592], ["Tb", 0.5542, 0.1794, 0.6843], ["Si", 0.0334, 0.3185, 0.8169], ["Si", 0.04, 0.7465, 0.7304], ["O", 0.4826, 0.4918, 0.7476], ["O", 0.8503, 0.7712, 0.8128], ["O", 0.8159, 0.1445, 0.9593], ["Tb", 0.8, 0.8477, 0.6854], ["O", 0.9683, 0.9879, 0.8626], ["O", 0.9361, 0.3009, 0.9141], ["Tb", 0.1773, 0.9794, 0.8776], ["Tb", 0.8709, 0.8641, 0.9377], ["O", 0.3791, 0.5784, 0.8164], ["O", 0.7724, 0.7888, 0.8948], ["Si", 0.366, 0.9302, 0.7447], ["O", 0.2568, 0.5103, 0.6991], ["O", 0.9851, 0.9781, 0.6557], ["O", 0.3303, 0.941, 0.9054], ["O", 0.5378, 0.565, 0.6937], ["Si", 0.1366, 0.4383, 0.7579], ["Tb", 0.4703, 0.1454, 0.9242], ["Si", 0.0132, 0.4574, 0.9264], ["Tb", 0.3743, 0.5518, 0.923], ["O", 0.048, 0.0473, 0.9609], ["O", 0.8753, 0.0711, 0.7122], ["O", 0.8802, 0.1689, 0.8167], ["O", 0.2713, 0.5942, 0.7619], ["O", 0.9975, 0.4947, 0.6557], ["O", 0.334, 0.9491, 0.7802], ["O", 0.6594, 0.1186, 0.9118], ["Tb", 0.8174, 0.5081, 0.6777], ["O", 0.679, 0.7919, 0.7304], ["O", 0.4661, 0.8626, 0.7506], ["O", 0.3417, 0.1692, 0.6546], ["O", 0.138, 0.2559, 0.8136], ["O", 0.0564, 0.4199, 0.8434], ["O", 0.791, 0.6451, 0.9598], ["Tb", 0.5275, 0.9789, 0.8721], ["O", 0.4708, 0.1647, 0.8762], ["O", 0.7385, 0.2012, 0.7737], ["O", 0.639, 0.9549, 0.7968], ["O", 0.8123, 0.1662, 0.6534], ["Si", 0.5094, 0.8384, 0.948], ["O", 0.0931, 0.7315, 0.8719], ["Tb", 0.8636, 0.6419, 0.8862], ["O", 0.2113, 0.3202, 0.9568], ["Si", 0.8092, 0.1494, 0.9244], ["O", 0.5022, 0.9865, 0.6514], ["O", 0.1752, 0.8235, 0.6551], ["O", 0.0014, 0.6251, 0.7064], ["Si", 0.2816, 0.0517, 0.7969], ["O", 0.3735, 0.6905, 0.9615], ["Si", 0.2004, 0.17, 0.9465], ["Tb", 0.1889, 0.6506, 0.6814], ["O", 0.4916, 0.9693, 0.9599], ["O", 0.8125, 0.6829, 0.6559], ["O", 0.7302, 0.5372, 0.7264], ["Si", 0.8197, 0.94, 0.8796], ["O", 0.3764, 0.5622, 0.8752], ["O", 0.2118, 0.8182, 0.7302], ["O", 0.7519, 0.5247, 0.8448], ["O", 0.1729, 0.5474, 0.9116], ["Si", 0.7188, 0.1208, 0.8057], ["Tb", 0.1574, 0.7571, 0.9253], ["Tb", 0.165, 0.9954, 0.6784], ["O", 0.1471, 0.3226, 0.6528], ["Si", 0.5647, 0.4768, 0.7195], ["O", 0.6369, 0.8401, 0.6535], ["Tb", 0.9628, 0.2714, 0.6849], ["Tb", 0.5593, 0.2981, 0.8404], ["O", 0.9398, 0.5447, 0.9166], ["Tb", 0.4367, 0.6553, 0.7261], ["O", 0.8526, 0.0352, 0.9111], ["O", 0.6535, 0.4973, 0.9111], ["O", 0.0344, 0.4055, 0.787], ["O", 0.3702, 0.8149, 0.8424]]}, "structure_after_r2scan": {"lattice_angstrom": [[9.567, 5.524, 0.0], [-9.567, 5.524, 0.0], [0.0, 0.0, 45.767]], "sites_fractional": [["Ga", 0.9963, 0.4939, 0.6145], ["Ga", 0.1666, 0.8287, 0.6154], ["Ga", 0.9947, 0.9963, 0.6152], ["Ga", 0.1582, 0.3273, 0.6136], ["Ga", 0.3365, 0.6706, 0.611], ["Ga", 0.3306, 0.1643, 0.6145], ["Ga", 0.5014, 0.5005, 0.6049], ["Ga", 0.668, 0.8364, 0.6094], ["Ga", 0.5002, 0.0019, 0.611], ["Ga", 0.6657, 0.3315, 0.6122], ["Ga", 0.8347, 0.6703, 0.6158], ["Ga", 0.8287, 0.1647, 0.6142], ["N", 0.1647, 0.6621, 0.5997], ["N", 0.3309, 0.9982, 0.5995], ["N", 0.1634, 0.1629, 0.5998], ["N", 0.3316, 0.4989, 0.5994], ["N", 0.5008, 0.8354, 0.5968], ["N", 0.4965, 0.3309, 0.5985], ["N", 0.6687, 0.668, 0.5984], ["N", 0.8348, 0.0012, 0.5985], ["N", 0.6649, 0.1666, 0.5979], ["N", 0.8333, 0.5027, 0.6001], ["N", 0.0011, 0.8322, 0.6002], ["N", 0.9959, 0.3311, 0.5987], ["Ga", 0.1651, 0.6662, 0.5569], ["Ga", 0.3322, 0.9993, 0.5569], ["Ga", 0.1657, 0.1653, 0.5572], ["Ga", 0.3307, 0.4993, 0.5557], ["Ga", 0.5001, 0.8342, 0.5551], ["Ga", 0.4993, 0.3304, 0.5555], ["Ga", 0.6697, 0.6686, 0.5553], ["Ga", 0.8355, 0.002, 0.5563], ["Ga", 0.6672, 0.1665, 0.556], ["Ga", 0.8342, 0.5012, 0.5573], ["Ga", 0.0006, 0.8336, 0.5575], ["Ga", 0.9989, 0.3332, 0.5567], ["N", 0.0, 0.5, 0.5423], ["N", 0.1667, 0.8333, 0.5423], ["N", 0.0, 0.0, 0.5423], ["N", 0.1667, 0.3333, 0.5423], ["N", 0.3333, 0.6667, 0.5423], ["N", 0.3333, 0.1667, 0.5423], ["N", 0.5, 0.5, 0.5423], ["N", 0.6667, 0.8333, 0.5423], ["N", 0.5, 0.0, 0.5423], ["N", 0.6667, 0.3333, 0.5423], ["N", 0.8333, 0.6667, 0.5423], ["N", 0.8333, 0.1667, 0.5423], ["Ga", 0.0, 0.5, 0.4996], ["Ga", 0.1667, 0.8333, 0.4996], ["Ga", 0.0, 0.0, 0.4996], ["Ga", 0.1667, 0.3333, 0.4996], ["Ga", 0.3333, 0.6667, 0.4996], ["Ga", 0.3333, 0.1667, 0.4996], ["Ga", 0.5, 0.5, 0.4996], ["Ga", 0.6667, 0.8333, 0.4996], ["Ga", 0.5, 0.0, 0.4996], ["Ga", 0.6667, 0.3333, 0.4996], ["Ga", 0.8333, 0.6667, 0.4996], ["Ga", 0.8333, 0.1667, 0.4996], ["N", 0.1667, 0.6667, 0.4856], ["N", 0.3333, 1.0, 0.4856], ["N", 0.1667, 0.1667, 0.4856], ["N", 0.3333, 0.5, 0.4856], ["N", 0.5, 0.8333, 0.4856], ["N", 0.5, 0.3333, 0.4856], ["N", 0.6667, 0.6667, 0.4856], ["N", 0.8333, 1.0, 0.4856], ["N", 0.6667, 0.1667, 0.4856], ["N", 0.8333, 0.5, 0.4856], ["N", 0.0, 0.8333, 0.4856], ["N", 1.0, 0.3333, 0.4856], ["Ga", 0.1667, 0.6667, 0.4428], ["Ga", 0.3333, 1.0, 0.4428], ["Ga", 0.1667, 0.1667, 0.4428], ["Ga", 0.3333, 0.5, 0.4428], ["Ga", 0.5, 0.8333, 0.4428], ["Ga", 0.5, 0.3333, 0.4428], ["Ga", 0.6667, 0.6667, 0.4428], ["Ga", 0.8333, 1.0, 0.4428], ["Ga", 0.6667, 0.1667, 0.4428], ["Ga", 0.8333, 0.5, 0.4428], ["Ga", 0.0, 0.8333, 0.4428], ["Ga", 1.0, 0.3333, 0.4428], ["N", 0.0, 0.5, 0.4288], ["N", 0.1667, 0.8333, 0.4288], ["N", 0.0, 0.0, 0.4288], ["N", 0.1667, 0.3333, 0.4288], ["N", 0.3333, 0.6667, 0.4288], ["N", 0.3333, 0.1667, 0.4288], ["N", 0.5, 0.5, 0.4288], ["N", 0.6667, 0.8333, 0.4288], ["N", 0.5, 0.0, 0.4288], ["N", 0.6667, 0.3333, 0.4288], ["N", 0.8333, 0.6667, 0.4288], ["N", 0.8333, 0.1667, 0.4288], ["Ga", 0.0, 0.5, 0.3861], ["Ga", 0.1667, 0.8333, 0.3861], ["Ga", 0.0, 0.0, 0.3861], ["Ga", 0.1667, 0.3333, 0.3861], ["Ga", 0.3333, 0.6667, 0.3861], ["Ga", 0.3333, 0.1667, 0.3861], ["Ga", 0.5, 0.5, 0.3861], ["Ga", 0.6667, 0.8333, 0.3861], ["Ga", 0.5, 0.0, 0.3861], ["Ga", 0.6667, 0.3333, 0.3861], ["Ga", 0.8333, 0.6667, 0.3861], ["Ga", 0.8333, 0.1667, 0.3861], ["N", 0.1667, 0.6667, 0.3721], ["N", 0.3333, 1.0, 0.3721], ["N", 0.1667, 0.1667, 0.3721], ["N", 0.3333, 0.5, 0.3721], ["N", 0.5, 0.8333, 0.3721], ["N", 0.5, 0.3333, 0.3721], ["N", 0.6667, 0.6667, 0.3721], ["N", 0.8333, 1.0, 0.3721], ["N", 0.6667, 0.1667, 0.3721], ["N", 0.8333, 0.5, 0.3721], ["N", 0.0, 0.8333, 0.3721], ["N", 1.0, 0.3333, 0.3721], ["H", 0.3333, 1.0, 0.3498], ["H", 0.1667, 0.1667, 0.3498], ["H", 0.3333, 0.5, 0.3498], ["H", 0.5, 0.8333, 0.3498], ["H", 0.6667, 0.6667, 0.3498], ["H", 0.6667, 0.1667, 0.3498], ["H", 0.8333, 0.5, 0.3498], ["H", 0.0, 0.8333, 0.3498], ["H", 1.0, 0.3333, 0.3498], ["Ga", 0.0057, 0.499, 0.9992], ["Ga", 0.1622, 0.8323, 0.001], ["Ga", 0.0105, 0.0099, 0.0018], ["Ga", 0.1705, 0.3348, 0.9977], ["Ga", 0.3351, 0.6695, 0.0017], ["Ga", 0.338, 0.1677, 0.0024], ["Ga", 0.5003, 0.501, 0.9994], ["Ga", 0.6664, 0.8343, 0.0011], ["Ga", 0.4994, 0.9981, 0.0005], ["Ga", 0.6674, 0.3359, 0.9996], ["Ga", 0.835, 0.6661, 0.0003], ["Ga", 0.8336, 0.1664, 0.9988], ["N", 0.1679, 0.6662, 0.0146], ["N", 0.3337, 0.9985, 0.0145], ["N", 0.1738, 0.1738, 0.0153], ["N", 0.3341, 0.5005, 0.0131], ["N", 0.5022, 0.8352, 0.0156], ["N", 0.503, 0.3371, 0.0146], ["N", 0.6666, 0.6668, 0.014], ["N", 0.8364, 0.0012, 0.0134], ["N", 0.6666, 0.1685, 0.013], ["N", 0.8382, 0.5004, 0.013], ["N", 0.9946, 0.836, 0.0151], ["N", 0.0026, 0.3297, 0.0133], ["Ga", 0.1666, 0.6663, 0.0568], ["Ga", 0.3335, 0.9994, 0.0569], ["Ga", 0.1676, 0.1684, 0.0573], ["Ga", 0.3331, 0.4993, 0.0562], ["Ga", 0.5003, 0.8337, 0.0574], ["Ga", 0.5007, 0.3344, 0.0569], ["Ga", 0.6665, 0.6666, 0.0565], ["Ga", 0.8338, 0.0003, 0.0564], ["Ga", 0.6668, 0.1671, 0.0561], ["Ga", 0.8344, 0.5001, 0.0562], ["Ga", 0.9987, 0.8335, 0.0571], ["Ga", 0.0008, 0.3325, 0.056], ["N", 0.0, 0.5, 0.0707], ["N", 0.1667, 0.8333, 0.0707], ["N", 0.0, 0.0, 0.0707], ["N", 0.1667, 0.3333, 0.0707], ["N", 0.3333, 0.6667, 0.0707], ["N", 0.3333, 0.1667, 0.0707], ["N", 0.5, 0.5, 0.0707], ["N", 0.6667, 0.8333, 0.0707], ["N", 0.5, 0.0, 0.0707], ["N", 0.6667, 0.3333, 0.0707], ["N", 0.8333, 0.6667, 0.0707], ["N", 0.8333, 0.1667, 0.0707], ["Ga", 0.0, 0.5, 0.1135], ["Ga", 0.1667, 0.8333, 0.1135], ["Ga", 0.0, 0.0, 0.1135], ["Ga", 0.1667, 0.3333, 0.1135], ["Ga", 0.3333, 0.6667, 0.1135], ["Ga", 0.3333, 0.1667, 0.1135], ["Ga", 0.5, 0.5, 0.1135], ["Ga", 0.6667, 0.8333, 0.1135], ["Ga", 0.5, 0.0, 0.1135], ["Ga", 0.6667, 0.3333, 0.1135], ["Ga", 0.8333, 0.6667, 0.1135], ["Ga", 0.8333, 0.1667, 0.1135], ["N", 0.1667, 0.6667, 0.1275], ["N", 0.3333, 1.0, 0.1275], ["N", 0.1667, 0.1667, 0.1275], ["N", 0.3333, 0.5, 0.1275], ["N", 0.5, 0.8333, 0.1275], ["N", 0.5, 0.3333, 0.1275], ["N", 0.6667, 0.6667, 0.1275], ["N", 0.8333, 1.0, 0.1275], ["N", 0.6667, 0.1667, 0.1275], ["N", 0.8333, 0.5, 0.1275], ["N", 0.0, 0.8333, 0.1275], ["N", 1.0, 0.3333, 0.1275], ["Ga", 0.1667, 0.6667, 0.1702], ["Ga", 0.3333, 1.0, 0.1702], ["Ga", 0.1667, 0.1667, 0.1702], ["Ga", 0.3333, 0.5, 0.1702], ["Ga", 0.5, 0.8333, 0.1702], ["Ga", 0.5, 0.3333, 0.1702], ["Ga", 0.6667, 0.6667, 0.1702], ["Ga", 0.8333, 1.0, 0.1702], ["Ga", 0.6667, 0.1667, 0.1702], ["Ga", 0.8333, 0.5, 0.1702], ["Ga", 0.0, 0.8333, 0.1702], ["Ga", 1.0, 0.3333, 0.1702], ["N", 0.0, 0.5, 0.1842], ["N", 0.1667, 0.8333, 0.1842], ["N", 0.0, 0.0, 0.1842], ["N", 0.1667, 0.3333, 0.1842], ["N", 0.3333, 0.6667, 0.1842], ["N", 0.3333, 0.1667, 0.1842], ["N", 0.5, 0.5, 0.1842], ["N", 0.6667, 0.8333, 0.1842], ["N", 0.5, 0.0, 0.1842], ["N", 0.6667, 0.3333, 0.1842], ["N", 0.8333, 0.6667, 0.1842], ["N", 0.8333, 0.1667, 0.1842], ["Ga", 0.0, 0.5, 0.227], ["Ga", 0.1667, 0.8333, 0.227], ["Ga", 0.0, 0.0, 0.227], ["Ga", 0.1667, 0.3333, 0.227], ["Ga", 0.3333, 0.6667, 0.227], ["Ga", 0.3333, 0.1667, 0.227], ["Ga", 0.5, 0.5, 0.227], ["Ga", 0.6667, 0.8333, 0.227], ["Ga", 0.5, 0.0, 0.227], ["Ga", 0.6667, 0.3333, 0.227], ["Ga", 0.8333, 0.6667, 0.227], ["Ga", 0.8333, 0.1667, 0.227], ["N", 0.1667, 0.6667, 0.241], ["N", 0.3333, 1.0, 0.241], ["N", 0.1667, 0.1667, 0.241], ["N", 0.3333, 0.5, 0.241], ["N", 0.5, 0.8333, 0.241], ["N", 0.5, 0.3333, 0.241], ["N", 0.6667, 0.6667, 0.241], ["N", 0.8333, 1.0, 0.241], ["N", 0.6667, 0.1667, 0.241], ["N", 0.8333, 0.5, 0.241], ["N", 0.0, 0.8333, 0.241], ["N", 1.0, 0.3333, 0.241], ["H", 0.3333, 1.0, 0.2633], ["H", 0.1667, 0.1667, 0.2633], ["H", 0.3333, 0.5, 0.2633], ["H", 0.5, 0.8333, 0.2633], ["H", 0.6667, 0.6667, 0.2633], ["H", 0.6667, 0.1667, 0.2633], ["H", 0.8333, 0.5, 0.2633], ["H", 0.0, 0.8333, 0.2633], ["H", 1.0, 0.3333, 0.2633], ["O", 0.1574, 0.0408, 0.7771], ["Tb", 0.3264, 0.3581, 0.6818], ["Tb", 0.3624, 0.3846, 0.7906], ["Tb", 0.1973, 0.6095, 0.8619], ["Tb", 0.8457, 0.3976, 0.7486], ["O", 0.4215, 0.0491, 0.7237], ["O", 0.1605, 0.1731, 0.6999], ["O", 0.4794, 0.7935, 0.914], ["O", 0.6281, 0.1392, 0.8302], ["O", 0.608, 0.6608, 0.8456], ["O", 0.7697, 0.2928, 0.706], ["Tb", 0.058, 0.0871, 0.7414], ["O", 0.8787, 0.9654, 0.7715], ["O", 0.4262, 0.3923, 0.8399], ["Tb", 0.9932, 0.0153, 0.8156], ["Si", 0.7105, 0.6273, 0.8256], ["Si", 0.4428, 0.5421, 0.8474], ["O", 0.4132, 0.2077, 0.7987], ["O", 0.0103, 0.8621, 0.7201], ["Tb", 0.416, 0.7779, 0.8006], ["O", 0.0355, 0.4097, 0.7282], ["O", 0.6484, 0.8397, 0.9604], ["O", 0.5365, 0.8505, 0.6971], ["O", 0.3308, 0.1628, 0.9621], ["O", 0.6328, 0.5535, 0.7948], ["Si", 0.5137, 0.8466, 0.6627], ["O", 0.6511, 0.3274, 0.6512], ["O", 0.1045, 0.8072, 0.9646], ["O", 0.5146, 0.5037, 0.9581], ["O", 0.2037, 0.0015, 0.8288], ["O", 0.0427, 0.477, 0.9616], ["Tb", 0.8013, 0.7251, 0.7665], ["O", 0.1821, 0.3096, 0.7552], ["Tb", 0.7085, 0.9818, 0.7475], ["O", 0.2314, 0.1653, 0.9128], ["O", 0.9689, 0.6652, 0.761], ["O", 0.5078, 0.3244, 0.7027], ["O", 0.0268, 0.8473, 0.9114], ["O", 0.3691, 0.7098, 0.6509], ["O", 0.7095, 0.9586, 0.8628], ["Si", 0.6545, 0.4975, 0.9457], ["O", 0.6468, 0.355, 0.9595], ["Tb", 0.5596, 0.1654, 0.6857], ["Si", 0.0271, 0.3183, 0.8148], ["Si", 0.0448, 0.7391, 0.731], ["O", 0.4702, 0.4708, 0.7451], ["O", 0.8482, 0.772, 0.8156], ["O", 0.816, 0.1466, 0.9599], ["Tb", 0.7741, 0.8229, 0.6866], ["O", 0.972, 0.993, 0.864], ["O", 0.9358, 0.3006, 0.9141], ["Tb", 0.1857, 0.9903, 0.8784], ["Tb", 0.8788, 0.8617, 0.9386], ["O", 0.368, 0.5705, 0.8191], ["O", 0.7769, 0.7895, 0.8955], ["Si", 0.3621, 0.9217, 0.7457], ["O", 0.2819, 0.5249, 0.6979], ["O", 0.9745, 0.9702, 0.6552], ["O", 0.3337, 0.9498, 0.907], ["O", 0.5695, 0.5766, 0.6942], ["Si", 0.1382, 0.4283, 0.7557], ["Tb", 0.4808, 0.1573, 0.9242], ["Si", 0.0103, 0.4565, 0.927], ["Tb", 0.366, 0.5426, 0.9247], ["O", 0.0506, 0.0525, 0.961], ["O", 0.8673, 0.0486, 0.7117], ["O", 0.8781, 0.1656, 0.8165], ["O", 0.2775, 0.5765, 0.7631], ["O", 0.9905, 0.4895, 0.6552], ["O", 0.3297, 0.9429, 0.7808], ["O", 0.661, 0.119, 0.9124], ["Tb", 0.8067, 0.4944, 0.6785], ["O", 0.6837, 0.7762, 0.7349], ["O", 0.4607, 0.8531, 0.7513], ["O", 0.3314, 0.1653, 0.6545], ["O", 0.1374, 0.2624, 0.813], ["O", 0.0446, 0.4263, 0.8394], ["O", 0.7883, 0.6422, 0.9598], ["Tb", 0.5262, 0.9762, 0.8729], ["O", 0.4705, 0.1642, 0.8761], ["O", 0.7345, 0.1894, 0.7734], ["O", 0.6375, 0.9451, 0.7973], ["O", 0.8132, 0.1588, 0.6529], ["Si", 0.5064, 0.8372, 0.9478], ["O", 0.0963, 0.7276, 0.8734], ["Tb", 0.8674, 0.6426, 0.8856], ["O", 0.2135, 0.3255, 0.9571], ["Si", 0.8106, 0.1491, 0.925], ["O", 0.5083, 0.9849, 0.6517], ["O", 0.1739, 0.8196, 0.6554], ["O", 0.995, 0.6214, 0.7059], ["Si", 0.281, 0.049, 0.7974], ["O", 0.3692, 0.6905, 0.9616], ["Si", 0.2017, 0.1752, 0.9465], ["Tb", 0.1736, 0.6321, 0.6809], ["O", 0.489, 0.9681, 0.9601], ["O", 0.8118, 0.6726, 0.6556], ["O", 0.7325, 0.5215, 0.7299], ["Si", 0.8222, 0.9413, 0.8806], ["O", 0.3683, 0.548, 0.8771], ["O", 0.2151, 0.7992, 0.7301], ["O", 0.7452, 0.5226, 0.8444], ["O", 0.1689, 0.5453, 0.912], ["Si", 0.7152, 0.1112, 0.8056], ["Tb", 0.1635, 0.759, 0.925], ["Tb", 0.1536, 0.9896, 0.6778], ["O", 0.1536, 0.3319, 0.6528], ["Si", 0.5732, 0.4717, 0.7198], ["O", 0.6457, 0.8344, 0.6495], ["Tb", 0.9647, 0.2464, 0.6852], ["Tb", 0.5591, 0.2949, 0.8398], ["O", 0.9365, 0.5439, 0.9178], ["Tb", 0.4469, 0.654, 0.7275], ["O", 0.8528, 0.0339, 0.9124], ["O", 0.6511, 0.4899, 0.9112], ["O", 0.0228, 0.3916, 0.7827], ["O", 0.3691, 0.8114, 0.8435]]}, "definitions": "The barrier for holes is the channel's valence edge less the insulator's, and that for electrons is the insulator's conduction edge less the channel's. By our own rule, the glass's valence edge passes over one filled level for every 20 anions, which in oxides usually puts it 0.2 to 0.7 eV under the highest, and with nitrogen can put it further. Its conduction edge passes over up to as many empty levels that are spread over fewer than ten atoms.", "run_times": ["r²SCAN and HSE06 on the channel's crystal in our DFT code (4 atoms): 11 s on 16 vCPUs (Intel Xeon).", "melt, quench and vibrations of the glass with PET-MAD, 6 runs (108 atoms): 1,714 to 2,424 s each on 4 vCPUs (AMD EPYC).", "r²SCAN relaxation of the glass in our DFT code, 6 runs (108 atoms): 284 to 584 s each on 16 vCPUs (Intel Xeon).", "levels of the glass in our DFT code, once with HSE06 and twice with dielectric-dependent PBE0, 6 runs (108 atoms): 328 to 396 s each on 16 vCPUs (Intel Xeon).", "melt and quench of the insulator on the channel with PET-MAD, 10 runs (285 atoms): 568 to 1,985 s each on 16 vCPUs (AMD EPYC, Intel Xeon).", "r²SCAN relaxation of the stack in our DFT code, 10 runs (375 atoms): 320 to 768 s each on 16 vCPUs (AMD EPYC, Intel Xeon)."]}